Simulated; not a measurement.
{"formula": "PbHg4F10", "space_group": "I4/m", "property": "refractive index and optical absorption", "method": {"name": "r²SCAN by independent particles, moved to HSE06's gap, without excitons, local fields, phonons or spin–orbit coupling", "program": "dft", "known_error": "In our tests on 54 crystals with direct gaps over 1.2 eV, it missed the refractive index measured below the gap by 3% on average, while Abbe numbers were about a quarter too high, and absorption near the edge was often only half the measured."}, "notes": ["The onsets share the error of HSE06's gap. In our tests on 150 semiconductors to which it gave 1 to 4 eV, HSE06 missed the measured gap by 0.3 eV on average, and was up to about 1 eV too narrow in ionic ones.", "In our tests on five halides of Tl or Pb, HSE06's gap with the coupling was 0.4 to 1.0 eV narrower than the measured one.", "Coordinates of k are in the reciprocal axes of the conventional cell.", "The remaining notes are on the crystal's structure and ground state.", "Without spin–orbit coupling, the gap in r²SCAN of a halide of Tl or Pb is typically about 10% too narrow."], "values": {"refractive_index_at_long_wavelengths": 1.84, "electronic_permittivity": 3.37, "refractive_index_at_589_nm": 1.9, "refractive_index_at_589_nm_by_polarisation": {"across c": 1.9, "along c": 1.89}, "birefringence_at_long_wavelengths": 0.009, "birefringence_at_589_nm": 0.015, "abbe_number": 16, "onset_of_direct_absorption_at_1_per_μm_eV": 3.66, "onset_above_band_gap_eV": 0.75, "onset_of_direct_absorption_at_10_per_μm_eV": 3.67, "direct_absorption_at_589_nm_per_μm": 0, "efficiency_of_an_ideal_solar_cell_0.5_μm_thick_by_direct_absorption_percent": 0.5}, "structure": {"cell": {"a": 8.876, "c": 5.615}, "sites": [["Pb", "2a", 0, 0, 0], ["Hg", "8h", 0.1974, 0.401, 0], ["F", "4d", 0, 0.5, 0.25], ["F", "16i", 0.1017, 0.2058, 0.2561]], "relaxed_in": "r²SCAN", "starting_structure": "a guess, made by putting other elements into another crystal's structure, and relaxing or resizing it with learned potentials"}, "ground_state": {"method": "r²SCAN", "program": "dft", "energy_above_hull_meV_per_atom": 0, "magnetic_order": "none"}, "notes_on_the_results": {"notes": ["Every transition is moved up by 0.97 eV, which makes the least direct gap 3.66 eV, as in HSE06. The band gap in HSE06 is 2.91 eV, and without phonons nothing is absorbed between the two.", "The transition across r²SCAN's least direct gap, at the zone-boundary point k = (0.5, 0.5, 0), is allowed: its Kane energy 2|p|²/m is 1.37 eV, as a mean over polarisations (2.1 across c and 0.00 along c).", "The polarisations' onsets lie close together: their spread, from where one reaches 1 per μm to where all do, is 0.02 eV.", "Up to 11 eV, the mean ε₂, smoothed by 0.1 eV, has peaks of 3.5 at 3.8 eV, 1.0 at 4.7 eV, 1.8 at 6.3 eV and 4.6 at 8.2 eV.", "Sunlight (AM1.5G) offers 2.4 mA/cm² above the band gap of 2.91 eV, of which a film 500 nm thick on a mirror, with no reflection at its front, absorbs 0.2 by direct transitions. With only the radiative loss of a perfect absorber with that gap, a film's efficiency would be 0.5%. With so indirect a gap a real film also absorbs with a phonon's help, as silicon does, and could be far more efficient."]}, "run_times": {"this_property": ["HSE06 single point with band energies (15 atoms, 45 k-points, bands at 5 k-points): 18 s on 16 vCPUs (Intel Xeon).", "r²SCAN single point with independent-particle optics (15 atoms, 96 k-points, 48-point k-mesh for the optics, 129 bands, k·p interpolation between the k-points): 31 s on 4 vCPUs (Intel Xeon).", "r²SCAN single point with independent-particle optics (15 atoms, 96 k-points, 1 k-point for the optics, 25 empty bands): 12 s on 4 vCPUs (Intel Xeon).", "Together these used 7.7 vCPU-minutes."]}}